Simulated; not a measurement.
{"material": "amorphous Sb₃₇S₆₃", "nominal_atomic_percent": {"S": 63.0, "Sb": 37.0}, "how_its_cells_were_made": "A learned potential (a NEP) cooled 6 melts of about 100 atoms (starting temperature 1200 K) at 0.7 K/ps, under 0.3 GPa, and another, PET-MAD, annealed them. VASP, in r²SCAN+rVV10 without spin, then relaxed each glass's atoms and volume at 0 K. The melts were cooled under a load, which was chosen to bring six trial glasses near their measured densities. So fast a quench leaves more disorder than a real glass has, and the composition may really crystallise or unmix.", "cell": "Number 1 of 6. One cell's values scatter about the glass's.", "atoms_in_the_cell": {"S": 62, "Sb": 36}, "structure": {"method": "A learned potential's quench, last relaxed in r²SCAN+rVV10 by our DFT code.", "cubic_cell_side_angstrom": 13.903, "positions_angstrom": {"S": [[6.5, 4.81, 9.09], [7.07, 8.58, 6.04], [5.09, 2.21, 7.51], [1.81, 6.42, 1.85], [4.04, 8.82, 3.71], [2.32, 13.51, 7.86], [12.05, 5.18, 9.46], [13.48, 1.05, 6.36], [11.48, 9.31, 2.86], [0.8, 7.73, 5.29], [11.67, 1.59, 9.31], [11.19, 8.83, 11.15], [10.54, 9.43, 6.15], [2.48, 10.75, 6.16], [0.56, 11.51, 10.75], [2.12, 8.74, 10.68], [9.99, 0.86, 4.63], [9.01, 3.39, 1.38], [10.54, 3.55, 6.78], [7.49, 3.31, 4.7], [3.94, 13.55, 10.92], [9.28, 6.46, 4.15], [7.57, 12.05, 6.24], [1.16, 0.58, 1.87], [6.66, 5.19, 12.67], [8.84, 11.6, 1.38], [7.36, 0.48, 12.8], [8.12, 1.61, 9.21], [8.15, 11.98, 9.96], [11.94, 12.76, 1.74], [3.14, 3.53, 4.28], [11.21, 11.98, 12.47], [13.02, 5.36, 13.04], [10.31, 3.4, 12.06], [13.6, 11.87, 4.73], [7.14, 0.28, 2.69], [12.88, 0.07, 9.84], [4.11, 1.65, 3.98], [6.8, 8.73, 1.61], [12.13, 1.94, 0.39], [6.97, 7.94, 10.05], [12.28, 5.07, 2.51], [1.23, 0.99, 12.57], [6.43, 11.1, 12.83], [5.87, 11.97, 5.13], [9.44, 6.77, 8.05], [3.2, 3.3, 0.91], [3.28, 11.99, 3.07], [4.6, 8.21, 12.7], [1.93, 2.62, 9.65], [5.27, 10.48, 8.5], [5.56, 5.86, 3.68], [4.1, 7.54, 6.93], [1.58, 6.02, 8.79], [13.56, 9.48, 13.78], [2.73, 11.05, 13.75], [9.86, 6.49, 0.18], [1.12, 3.51, 4.09], [10.87, 12.72, 7.22], [2.5, 5.27, 12.16], [12.83, 8.5, 8.36], [4.46, 0.22, 0.57]], "Sb": [[3.55, 6.76, 10.48], [8.12, 5.78, 10.68], [13.39, 12.62, 7.21], [9.87, 3.35, 4.33], [11.13, 9.68, 13.52], [1.64, 8.34, 7.51], [11.88, 11.04, 10.31], [1.68, 0.24, 10.24], [6.42, 12.73, 8.4], [7.02, 8.7, 12.99], [1.78, 9.99, 3.91], [8.84, 0.15, 0.92], [12.63, 3.59, 11.27], [9.21, 8.93, 4.03], [7.17, 5.66, 5.46], [11.44, 7.21, 6.68], [0.57, 4.26, 1.65], [8.33, 8.98, 8.2], [3.64, 1.65, 12.65], [4.86, 9.85, 6.13], [3.82, 10.38, 11.67], [9.03, 0.19, 11.01], [2.64, 2.04, 7.39], [0.42, 11.78, 13.3], [5.53, 2.03, 1.83], [5.92, 2.55, 9.8], [3.31, 6.62, 4.61], [3.71, 5.64, 0.37], [7.79, 5.51, 1.0], [2.03, 13.77, 4.01], [11.12, 4.32, 0.39], [11.28, 11.59, 3.78], [6.41, 11.18, 1.44], [12.74, 1.06, 2.57], [13.51, 6.95, 10.24], [11.12, 1.22, 6.77]]}}, "density": {"method": "The volume that VASP's r²SCAN+rVV10 gave after the learned potential's quench.", "known_error": "It was about 4% under the measured density in 32 chalcogenide glasses and films.", "g_per_cm3": 3.94}, "thermal_conductivity": {"method": "Calculated by the harmonic theory of Allen and Feldman, in r²SCAN+rVV10 without spin, by our plane-wave PAW DFT code. That relaxed the cell's atoms again at its volume, to 0.003 eV/Å, and found its force constants by perturbation theory, at 300 eV and Γ. They were interpolated to 4×4×4 wavevectors, with the long-ranged forces of the Born charges. A mode's diffusivity sums its couplings to the others by the heat flux, and we gave that sum's delta function a Gaussian's standard deviation of 0.51 meV, which is four spacings of the lower half of the modes. The modes have Bose–Einstein statistics, and the structure is frozen at every temperature. Anharmonicity, the long free paths of sound waves, any electrons' heat and a film's interfaces are left out.", "known_error": "It usually reads low, and it failed its check on changes. For about 35 chalcogenide glasses and films at room temperature, it gave a median of about 0.75 of the measured value, and 0.6 to 1.15 for eight in ten. Most bulk selenides read about 0.7, as did Ge₂Sb₂Te₅, the best-measured film, while one laboratory's films and two Te-rich glasses mostly read high. It followed the changes among bulk Ge–Ga–Se glasses, but among like tellurides it did worse than assuming none. Other temperatures are unchecked, and many such glasses soften or crystallise below 600 K.", "at_300_k_w_per_m_k": 0.206, "along_x_y_and_z_at_300_k_w_per_m_k": [0.207, 0.2, 0.211], "by_temperature_w_per_m_k": {"100 K": 0.16, "150 K": 0.183, "200 K": 0.195, "250 K": 0.202, "300 K": 0.206, "400 K": 0.21, "500 K": 0.212, "600 K": 0.213}}, "run_times": ["r²SCAN+rVV10 relaxation, perturbation theory with a field and Allen–Feldman sums in our DFT code (98 atoms): 588 s on 16 vCPUs (AMD EPYC)."]}